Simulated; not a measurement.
{"formula": "CsAgWS4", "space_group": "P2_1/m", "property": "electric field gradients and quadrupole couplings", "method": {"name": "r²SCAN+rVV10", "program": "dft", "known_error": "In our tests on 74 crystals, 83 quadrupole couplings of various elements lay typically 10% from the measured ones, and within 25% four times in five, though small ones can be far off."}, "notes": ["The gradients are for atoms at rest. Vzz is the tensor's principal value of largest size. A coupling is the size of eQVzz/h, for the isotope's tabulated quadrupole moment Q (Stone, IAEA, INDC(NDS)-0833, 2021). A site's number counts its element's sites in the structure's order.", "Spin–orbit coupling is left out, which can move the gradients at and beside W. In our tests it moved some heavy elements' by next to nothing, and Bi's in Bi₂Se₃ by over half.", "We haven't compared a gradient at W with measurement, so the known error doesn't cover it.", "The remaining notes are on the crystal's structure and ground state.", "r²SCAN+rVV10 puts Cu's and Ag's filled d levels too high, so such a compound's gap is typically 0.6 to 1.1 eV too narrow, and can close."], "caution": "Some of these results are doubtful; see the notes after them.", "values": {"sites": {"Cs": {"Vzz_1e21_V_per_m2": -0.85, "asymmetry": 0.25, "isotope": "133Cs", "quadrupole_coupling_size_MHz": 0.071, "highest_NQR_line_MHz": 0.015}, "Ag": {"Vzz_1e21_V_per_m2": -6.44, "asymmetry": 0.01}, "W": {"Vzz_1e21_V_per_m2": 8.39, "asymmetry": 0.05}, "S1": {"Vzz_1e21_V_per_m2": 4.97, "asymmetry": 0.71, "Vzz_axis": "at 81° to its shortest bond (to W)", "isotope": "33S", "quadrupole_coupling_size_MHz": 8.35, "highest_NQR_line_MHz": 4.51}, "S2": {"Vzz_1e21_V_per_m2": -3.88, "asymmetry": 0.82, "Vzz_axis": "along b", "isotope": "33S", "quadrupole_coupling_size_MHz": 6.51, "highest_NQR_line_MHz": 3.6}, "S3": {"Vzz_1e21_V_per_m2": 4.6, "asymmetry": 0.64, "Vzz_axis": "at 72° to its shortest bond (to W)", "isotope": "33S", "quadrupole_coupling_size_MHz": 7.73, "highest_NQR_line_MHz": 4.11}}}, "structure": {"cell": {"a": 5.854, "b": 7.293, "c": 9.651, "beta": 107.23}, "sites": [["Cs", "2e", 0.2219, 0.25, 0.3769], ["Ag", "2e", 0.6574, 0.25, 0.8161], ["W", "2e", 0.1489, 0.25, 0.7966], ["S", "2e", 0.0558, 0.25, 1.0006], ["S", "2e", 0.83, 0.25, 0.5992], ["S", "4f", 0.3527, -0.0034, 0.7919]], "relaxed_in": "r²SCAN+rVV10", "starting_structure": "a calculated one from the Alexandria database"}, "ground_state": {"method": "r²SCAN+rVV10", "program": "dft", "energy_above_hull_meV_per_atom": 57, "magnetic_order": "none"}, "notes_on_the_results": {"notes": ["By Löwdin's projections, S1's p orbital along the axis of Vzz holds 1.49 electrons, and the two across it 1.51 each on average; S2's p orbital along the axis of Vzz holds 1.60 electrons, and the two across it 1.49 each on average; S3's p orbital along the axis of Vzz holds 1.49 electrons, and the two across it 1.52 each on average. These counts move charge from anions to cations, so they compare only between sites with like neighbours, and to about 0.03 electron. In our tests an imbalance of under 0.2 electron followed the gradient poorly.", "Where the asymmetry is near 1, Vzz's sign and axis say little."]}, "run_times": {"this_property": ["r²SCAN+rVV10 single point with electric field gradients (14 atoms, 108 k-points): 6 s on 16 vCPUs (AMD EPYC).", "r²SCAN+rVV10 single point (14 atoms, 108 k-points): 17 s on 16 vCPUs (Intel Xeon).", "Together these used 6.1 vCPU-minutes."]}}